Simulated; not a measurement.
{"what": "One Ar atom of 25 eV hits bare Ru(0001), along the normal, as an ion from a plasma would", "aimed_at": "a point 0.1 Å from the middle of the widest gap between the top atoms", "series": "Other records change one of the energy, the projectile, the angle, the aim and the surface.", "method": "Born–Oppenheimer dynamics on r²SCAN forces from plane-wave PAW DFT in VASP, at a cutoff of 400 eV, with the PAW files Ru_sv_GW and Ar_GW, the Γ point, Gaussian smearing of 0.2 eV and no dipole correction. Our script moved the atoms by velocity Verlet, with a varying time step. The slab was relaxed in r²SCAN, to forces of 0.02 eV/Å, and starts at rest, with no thermal or zero-point motion. The Ar arrives as a neutral atom with 25 eV far from the surface, and stands for an ion that has been neutralised on its way in. The atoms at the slab's back are on weak springs, with friction and a mass of at least 16 daltons, so that they take up the shock as a deep solid would. Atoms over 5.3 Å to the side of the first contact have a weaker friction, which takes up what would have spread sideways, unless the projectile has touched them or they're off their sites. Spin-polarised states are tried as atoms come loose, but only for H and for those with two or more unpaired electrons when free, and not always for fast ones, which can be taken out from 1 Å beyond a bond's length. If a trial's state is lower, and the atom or group that gains the moment is loose, that gets the difference back as motion, having been pulled back by too high a state. Otherwise the difference is lost. Whatever comes clear of the slab is taken out of the cell, and its energy is corrected for the rest of its way by calculating it and the slab apart. The run ends 60 fs after the last atom had 1 eV or was on its way out, or at a limit of time or steps. It goes on for up to 510 fs after the hardest collision while a halogen, or a projectile heavier than He, is driven in and most of the energy is potential, since it may then rebound. If a bond has changed, an atom other than H is over 2 Å from its place, or the slab has gained or lost an atom, it's then relaxed with its back held, which is a sudden quench.", "surface": "The slab was cut from the bulk crystal, with 5 atomic layers. The lowest 2 are held at the bulk's places. For this impact it was repeated sideways, to 2.33 times the area. The cell is Ru₁₄₀, over 176 Å², and 8.4 Å thick. Here only 28 atoms count as its back, and the rest are free.", "known_errors": "This is one trajectory, and no yield or mean. The first collision changes smoothly with the aim and the energy, but what leaves and what damage stays can change wholly with a shift of a few tenths of an Å, as a real surface's vibrations would bring. The surface is undamaged, where one under a plasma is soon disordered. The electrons stay in their ground state, so an ion's neutralisation energy and any heating of the electrons are left out. Along the part of its path that lies no more than 1 Å outside the slab, Lindhard and Scharff's formula puts the projectile's loss to them at 0.4 eV (2% of its energy), which is only a rough guide for so slow an atom. The usual cells' sizes and frictions were tested with the learned potential NEP89 and a ZBL repulsion, on 780 impacts of Ar at 25 to 75 eV on 13 surfaces, against cells of about 800 to 1,500 atoms, which for the amorphous ones were wider but no deeper. The projectile's fate was the same in 97%, and the energy that it kept differed by a mean 0.4% of the impact's. Where either cell lost an atom off its top, both lost as many in about 70%. The counts of broken bonds differed by 28% of their mean. In r²SCAN this method passed our check against measured scattering and trapping of noble gases on Pt and W, which doesn't test damage or sputtering. For Xe of 4 to 14 eV on Pt(111), the 89 of 96 trajectories that left at the measured angles lost a mean 47% of their energy, against 53% measured at 800 K (Rettner, Barker and Bethune, Phys. Rev. Lett. 67, 2183 (1991), read off a later replot). Their mean error was 11% of the loss, and 34% of its larger changes, of which 94% had the right sign. That met the mark that we had set beforehand. Of He atoms of 8, 15 and 25 eV on W(100), in a narrower cell of 64 atoms with the c(2×2) reconstruction, 0 of 32, 4 of 32, 9 of 32 weren't reflected, which a thin slab and a short run overstate, against 1%, 6%, 20% measured (van Gorkum and Kornelsen, Radiat. Eff. 52, 25 (1980)). That met the mark that we had set beforehand.", "depths": "Depths count down from the host's top, which is the highest atom of its own elements in the slab at rest, outside any loose molecule, and are negative above that. Bonds are judged by distance.", "first_atoms_near_the_line_of_flight_in_r²SCAN": [{"atom": "Ru", "depth_Å": 0.0, "off_the_line_by_Å": 1.46, "bonded_to": "9 Ru", "its_shortest_bond_Å": 2.57, "Bader_charge_e": -0.06}, {"atom": "Ru", "depth_Å": 0.0, "off_the_line_by_Å": 1.58, "bonded_to": "9 Ru", "its_shortest_bond_Å": 2.57, "Bader_charge_e": -0.06}, {"atom": "Ru", "depth_Å": 0.0, "off_the_line_by_Å": 1.63, "bonded_to": "9 Ru", "its_shortest_bond_Å": 2.57, "Bader_charge_e": -0.06}, {"atom": "Ru", "depth_Å": 2.05, "off_the_line_by_Å": 0.1, "bonded_to": "12 Ru", "its_shortest_bond_Å": 2.57, "Bader_charge_e": 0.07}], "outcome_in_r²SCAN": "The Ar is reflected, and keeps 3.24 eV (13.0% of its energy). Nothing else leaves within 207 fs. No bond is left broken or new.", "the_trajectory_in_r²SCAN": {"fs": 207, "steps": 70, "the_projectile's_greatest_depth_Å": -0.39, "its_closest_approaches_Å": {"Ru": 1.72}, "what_came_clear": [{"what": "Ar", "through": "the top", "clear_after_fs": 149, "kinetic_energy_far_away_eV": 3.24, "degrees_from_the_normal": 8, "turned_by_degrees": 172, "cost_of_the_rest_of_its_way_when_taken_out_eV": 0.03}], "greatest_kinetic_energy_of_one_of_the_slab's_atoms_eV": {"Ru": {"in_the_trajectory": 4.52, "from_a_head-on_collision_of_two_free_atoms": 20.3}}, "where_the_energy_is_at_the_end_eV": {"the_motion_of_all_that_left": 3.24, "the_motion_of_all_that_stayed": 4.47, "potential_energy": 13.76, "taken_up_by_friction": 3.62, "lost_by_the_total's_error": -0.09}, "some_steps": {"columns": ["fs", "the projectile's depth, Å", "its kinetic energy, eV", "its nearest atom, Å", "the slab's kinetic energy, eV", "the potential energy, eV"], "rows": [[1.2, -3.87, 25.04, "Ru 4.14", 0.0, -0.03], [7.1, -3.22, 24.98, "Ru 3.54", 0.0, 0.01], [13.0, -2.57, 24.62, "Ru 2.96", 0.0, 0.35], [19.0, -1.92, 23.19, "Ru 2.42", 0.01, 1.76], [25.4, -1.28, 18.3, "Ru 1.96", 0.11, 6.53], [31.5, -0.78, 8.81, "Ru 1.73", 1.37, 14.82], [35.8, -0.56, 3.57, "Ru 1.74", 4.25, 17.17], [66.7, -0.8, 1.8, "Ru 2.57", 8.22, 15.06], [86.5, -1.45, 2.8, "Ru 2.94", 9.72, 12.45], [103.6, -2.1, 3.18, "Ru 3.28", 6.57, 15.15], [120.1, -2.75, 3.27, "Ru 3.70", 4.47, 16.8], [136.4, -3.39, 3.28, "Ru 4.19", 5.63, 15.03], [177.2, null, null, null, 5.91, 13.6]]}}, "the_hardest_collision": {"about": "The step with the greatest force on the projectile, before anything had left. Its potential energy counts from the slab at rest and the projectile far away, and is a single point in each method on r²SCAN's structures. ", "fs": 31.5, "depth_Å": -0.78, "nearest_atom": "Ru", "distance_Å": 1.73, "r²SCAN_force_eV_per_Å": 25.1, "the_projectile's_kinetic_energy_eV": 8.81, "potential_energy_eV": {"r²SCAN": 14.82, "r²SCAN+rVV10": 14.58, "PBEsol": 13.8, "RPBE": 15.9}, "the_methods'_spread": "2.10 eV, which is 8% of the impact's energy"}, "starting_structure": {"about": "36 atoms at and beneath the first contact, relaxed in r²SCAN. All places are in Cartesian Å, with x and y from the aim, and z from the host's top. The line of flight crosses x = y = 0 at z = 0.00.", "cell": [[9.343, -10.788, 0.0], [14.014, 2.697, 0.0], [0.0, 0.0, 22.4]], "atoms": ["Ru 1.46 -0.03 0.00", "Ru -0.87 1.31 0.00", "Ru -0.87 -1.38 0.00", "Ru 1.46 2.66 0.00", "Ru 1.46 -2.73 0.00", "Ru -3.21 -0.03 0.00", "Ru 3.80 1.31 0.00", "Ru 3.80 -1.38 0.00", "Ru -0.87 4.01 0.00", "Ru -3.21 2.66 0.00", "Ru -0.87 -4.08 0.00", "Ru -3.21 -2.73 0.00", "Ru 3.80 4.01 0.00", "Ru 1.46 5.36 0.00", "Ru 3.80 -4.08 0.00", "Ru 1.46 -5.43 0.00", "Ru -0.09 -0.03 -2.05", "Ru 2.24 1.31 -2.05", "Ru 2.24 -1.38 -2.05", "Ru -0.09 2.66 -2.05", "Ru -0.09 -2.73 -2.05", "Ru -2.43 1.31 -2.05", "Ru -2.43 -1.38 -2.05", "Ru 4.58 -0.03 -2.05", "Ru 2.24 4.01 -2.05", "Ru 2.24 -4.08 -2.05", "Ru -2.43 4.01 -2.05", "Ru -2.43 -4.08 -2.05", "Ru -4.77 -0.03 -2.05", "Ru 4.58 2.66 -2.05", "Ru 1.46 -0.03 -4.20", "Ru -0.87 1.31 -4.20", "Ru -0.87 -1.38 -4.20", "Ru 1.46 2.66 -4.20", "Ru 1.46 -2.73 -4.20", "Ru -3.21 -0.03 -4.20"]}, "run_times": ["a relaxation in VASP, with no result: 5,925 s on 32 vCPUs (AMD EPYC).", "r²SCAN relaxation in VASP (140 atoms): 9,055 s on 32 vCPUs (Intel Xeon).", "single points of a free atom or molecule in VASP, in several spin states (r²SCAN) (1 atoms): 32 s on 16 vCPUs (AMD EPYC).", "a leg of a r²SCAN trajectory in VASP, 3 runs (141 atoms): 3,234 to 12,280 s each on 32 vCPUs (AMD EPYC).", "single points in VASP (r²SCAN, r²SCAN+rVV10, PBEsol, RPBE), 2 runs (140 to 141 atoms): 2,193 to 3,000 s each on 32 vCPUs (AMD EPYC).", "single points of a free atom or molecule in VASP, in several spin states (r²SCAN, r²SCAN+rVV10, PBEsol, RPBE) (1 atoms): 54 s on 16 vCPUs (AMD EPYC).", "r²SCAN relaxation in VASP, after an impact (140 atoms): 7,507 s on 32 vCPUs (AMD EPYC).", "r²SCAN single point in VASP, with Bader's charges by critic2 (140 atoms): 2,023 s on 32 vCPUs (AMD EPYC)."]}